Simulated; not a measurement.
{"defect": "interstitial N", "place": "10.3 Å from the electrode's outer plane at interface 2, in the monoclinic HfO₂", "stack": "monoclinic HfO₂(010) between Mo(110) electrodes with 5.6 more O per nm²", "series": ["Interstitial N, in a stack of monoclinic HfO₂(010) between Mo(110) electrodes with 5.6 more O per nm², by its depth", "Interstitials in the middle of the oxide, in a stack of monoclinic HfO₂(010) between Mo(110) electrodes with 5.6 more O per nm², by the element", "Interstitial N in the middle of the oxide, for monoclinic HfO₂ between electrodes, by the electrode"], "model": "The clean cell has 255 atoms and an area of 107 Å², with sides of 10.6 and 10.2 Å. It repeats the electrode and the oxide with no vacuum, so it's a shorted capacitor with two interfaces, whose outer planes of metal are 21.5 Å apart. The electrode is 5 atomic planes of bcc Mo(110). It's strained by +2.5% and −1.0% in the plane, to fit the oxide, which has r²SCAN's lattice. The oxide has 6 O atoms beyond its formula for each interface. From interface 1 to 2, its planes of 8 cations have 14, 16, 16, 16, 16, 16, 16 and 14 O atoms before, between and after them. The learned potential PET-MAD annealed its faces from 2200 K, with springs that kept the electrode whole and the layers from mixing. r²SCAN took the lowest of 3 such stacks, tried 14 local disturbances on it (none of the last round lowered it by over 0.06 eV), and relaxed its atoms and period. It is one model, and a real interface has many structures.", "method": "Plane-wave PAW DFT, with waves that fade out about a cutoff of 510 eV and end at 561, a shifted 2×2×1 k-mesh and 0.2 eV of Gaussian smearing, extrapolated to none. The meta-GGA r²SCAN and the screened hybrid HSE06 each relaxed all the atoms, and the meta-GGA LAK is a single point on r²SCAN's structures. Each functional's last run had a search for lower electronic states, and a free spin unless a note says otherwise. A hybrid gives the oxide the widest gap of these, and is the least suited to the metal. The learned potential PET-MAD relaxed 30 starts at this site. r²SCAN relaxed 3 of the resulting forms, and then the lowest with its ions moved as for a higher and a lower charge. HSE06 began from r²SCAN's lowest, from any near rival of another charge, and with those moves if a level lay near the Fermi level. Before r²SCAN's lowest form was chosen, another learned potential relaxed 64 distortions of the best so far, and r²SCAN relaxed 3 of the new forms that it gave. The lattice is the clean stack's. Every formation energy includes r²SCAN's step to a 4×4×1 mesh, which is −0.00 eV. The oxide's band edges are its bulk's in the same functional, lined up by the potential at its inner atoms. The cell is neutral, so any charge on the defect comes from the electrodes, whose Fermi level sets it. Every value is for this cell's 9.4 × 10¹³ defects per cm², with no correction to a lone defect. Inside the oxide that density favours smaller charges, lowers a positive defect's levels and raises a negative one's. No value has vibrations or temperature.", "known_errors": "Against 10 measured barriers for electrons, in stacks with stoichiometric interfaces, HSE06 was 1.34 eV off on average (42% of their size), mostly too low. That failed our check, as it did no better between like cases than predicting no change. Against 8 measured barriers for electrons, in stacks with oxidised interfaces, HSE06 was 0.80 eV off on average (25% of their size), mostly too low. That failed our check, as it did no better between like cases than predicting no change. A defect's shift of the barrier had the measured sign in 9 of 9 cases in HSE06, as a median over sites, though 7 of those medians were under 0.1 eV. No formation energy or size of a shift was checked. Where this model's barriers differ from a real gate's, a defect inside the oxide can take another charge there, and its energy differs by about its charge times that. In r²SCAN, doubling the cell's area (at one k-point) lowered the formation energies of charged defects inside the oxide by 0.07 to 0.21 eV in HfO₂ (four cases, averaging 3.5% of their mean size) and by 0.4 to 0.5 eV in SiO₂ (three, 23%). It moved two in amorphous Al₂O₃ by −0.1 and +0.7 eV, the second of which had rebuilt the small cell's glass, and two at an interface by up to 0.06 eV. A harder search, from other random starts, agreed within 0.02 eV in 22 of 23 sampled cases, and lowered one O vacancy in a glass by 1.4 eV (23%). Both used only PET-MAD. Further starts from another learned potential lowered 5 of 50 cases by over 0.1 eV, by a median of 0.4 eV (19%) and up to 4.8, and the method says whether this case had those. No search annealed, so a lower form can still be missed, above all in a glass.", "notes": ["Only places within 3 to 4 Å of one void were tried."], "conventions": "A formation energy exchanges atoms with N₂ molecules. Edges and peaks count from the Fermi level, and the near atoms' places from the defect, with z rising through the oxide from interface 1 to 2. The barrier runs from the Fermi level to the oxide's conduction edge, and HSE06's is for its own relaxed stack. The bands' shift fades towards a far electrode because the two are shorted. A peak is one in the density of Kohn–Sham states on the oxide's atoms near the defect, between −5 and +2.8 eV, and isn't a charge transition level. An orbital of both spins that lay wholly on those atoms would count as two states. The defect's charge state counts from the clean site, and is inferred from the count of electrons, the spin and the electrode's gain of Bader electrons, where those agree. Other charge states are given if they were found within 0.7 eV in r²SCAN, or 0.35 in HSE06. The electrode's gain is a tenth to four fifths of the charge, since the oxide's polarisation offsets part of it, and its outer layer can take part.", "formation_energy_eV": {"HSE06": 3.49, "LAK": 3.55, "r²SCAN": 3.3}, "inferred_charge_state": {"HSE06": "−1", "LAK": "−1", "r²SCAN": "−1"}, "other_charge_states_found_eV_higher": {"LAK": {"−2": 0.4}, "r²SCAN": {"−2": 0.33}}, "electron_barrier_of_the_clean_interface_eV": {"HSE06": 1.55, "LAK": 1.36, "r²SCAN": 1.21}, "agreement_of_the_functionals": {"formation_energy": "the same sign in all, with a spread of 0.25 eV, or 7% of its mean size"}, "relaxed_structure": {"HSE06": {"bonds_angstrom": {"N256": {"O167": 1.49, "Hf159": 2.11, "Hf162": 2.2, "Hf183": 2.21}}, "largest_move_of_a_host_atom_angstrom": {"within 5 Å": 0.79, "beyond": 0.06}, "near_atoms_angstrom": {"N256": [0.0, 0.0, 0.0], "O167": [0.83, -0.54, 1.11], "Hf159": [0.37, -1.98, -0.6], "Hf162": [2.08, 0.71, -0.16], "Hf183": [-0.56, 0.76, 1.99], "O172": [0.93, 2.17, 0.97], "O143": [-0.44, -1.08, -2.3], "O146": [0.82, 1.67, -1.86], "O154": [2.15, -1.01, -1.25], "O179": [-2.32, -0.27, 1.43], "O169": [-1.76, 2.18, 0.88], "O151": [-1.83, 1.6, -1.67], "Hf157": [-0.41, 2.96, -0.61], "O171": [-0.88, -2.88, 0.89], "Hf163": [-3.1, 0.74, -0.16], "Hf135": [-0.48, 0.73, -3.25], "O191": [-0.63, -0.94, 3.2]}}, "r²SCAN": {"bonds_angstrom": {"N256": {"O167": 1.51, "Hf159": 2.11, "Hf183": 2.21, "Hf162": 2.22}}, "largest_move_of_a_host_atom_angstrom": {"within 5 Å": 0.82, "beyond": 0.07}}}, "other_minima_without_the_electronic_search": {"HSE06": [{"eV_higher": 0.56, "bonded_to": "three Hf", "spin_in_the_oxide_muB": 1.0}], "r²SCAN": [{"eV_higher": 0.05, "bonded_to": "three Hf and one O"}, {"eV_higher": 0.32, "bonded_to": "three Hf and one O"}, {"eV_higher": 3.07, "bonded_to": "two Hf and two O"}]}, "electrons": {"HSE06": {"oxide_edges_nearest_the_defect_in_the_clean_stack_eV": {"valence": -4.07, "conduction": 1.61}, "those_edges_as_the_layer_of_defects_shifts_them_eV": {"valence": -3.73, "conduction": 1.95}, "peaks_that_it_adds_in_that_gap": [{"eV": -3.15, "state": "filled", "states_on_the_near_atoms": 1.7, "mostly_on": ["N256", "O167"]}, {"eV": -2.56, "state": "filled", "states_on_the_near_atoms": 1.7, "mostly_on": ["N256", "O167"]}], "bader_electrons_gained_by_the_electrode": -0.39, "bader_charges": {"N256": -0.95, "O167": -0.94, "Hf159": 2.72, "Hf162": 2.72, "Hf183": 2.73}, "their_changes_from_the_clean_stack": {"O167": 0.42, "Hf159": -0.05, "Hf162": -0.05, "Hf183": -0.04}, "spin_on_the_near_atoms_muB": 0.0, "shift_of_the_oxide's_bands_eV_by_distance_from_that_interface": {"4 Å": 0.14, "7 Å": 0.29, "11 Å": 0.34, "15 Å": 0.24, "18 Å": 0.13}}, "LAK": {"oxide_edges_nearest_the_defect_in_the_clean_stack_eV": {"valence": -3.39, "conduction": 1.41}, "those_edges_as_the_layer_of_defects_shifts_them_eV": {"valence": -3.06, "conduction": 1.74}, "peaks_that_it_adds_in_that_gap": [{"eV": -2.6, "state": "filled", "states_on_the_near_atoms": 1.7, "mostly_on": ["N256", "O167", "O143"]}, {"eV": -1.99, "state": "filled", "states_on_the_near_atoms": 1.7, "mostly_on": ["N256", "O167"]}], "bader_electrons_gained_by_the_electrode": -0.39, "bader_charges": {"N256": -0.98, "O167": -0.94, "Hf159": 2.73, "Hf183": 2.74, "Hf162": 2.73}, "their_changes_from_the_clean_stack": {"O167": 0.42, "Hf159": -0.05, "Hf183": -0.04, "Hf162": -0.05}, "spin_on_the_near_atoms_muB": 0.0, "shift_of_the_oxide's_bands_eV_by_distance_from_that_interface": {"4 Å": 0.14, "7 Å": 0.29, "11 Å": 0.33, "15 Å": 0.23, "18 Å": 0.12}}, "r²SCAN": {"oxide_edges_nearest_the_defect_in_the_clean_stack_eV": {"valence": -3.32, "conduction": 1.26}, "those_edges_as_the_layer_of_defects_shifts_them_eV": {"valence": -3.0, "conduction": 1.58}, "peaks_that_it_adds_in_that_gap": [{"eV": -2.54, "state": "filled", "states_on_the_near_atoms": 1.7, "mostly_on": ["N256", "O167", "O143"]}, {"eV": -1.94, "state": "filled", "states_on_the_near_atoms": 1.7, "mostly_on": ["N256", "O167"]}], "bader_electrons_gained_by_the_electrode": -0.37, "bader_charges": {"N256": -0.94, "O167": -0.92, "Hf159": 2.67, "Hf183": 2.68, "Hf162": 2.67}, "their_changes_from_the_clean_stack": {"O167": 0.42, "Hf159": -0.05, "Hf183": -0.04, "Hf162": -0.05}, "spin_on_the_near_atoms_muB": 0.0, "shift_of_the_oxide's_bands_eV_by_distance_from_that_interface": {"4 Å": 0.13, "7 Å": 0.28, "11 Å": 0.32, "15 Å": 0.22, "18 Å": 0.12}}}, "run_times": ["search of the defect's forms with the learned potential PET-MAD (256 atoms): 397 s on 16 vCPUs (AMD EPYC).", "relaxation with r²SCAN (255 atoms): 154 s on 16 vCPUs (AMD EPYC).", "single point with r²SCAN, 5 runs (255 to 256 atoms): 282 to 1,400 s each on 32 vCPUs (AMD EPYC).", "relaxation with r²SCAN, 8 runs (256 atoms): 388 to 1,074 s each on 32 vCPUs (AMD EPYC, AMD EPYC 9755, Intel Xeon).", "relaxations with a learned potential, and not DFT (256 atoms): 11 s on one shared H100.", "single point with HSE06, 2 runs (255 to 256 atoms): 253 to 296 s each on one H100.", "relaxation with HSE06 (255 atoms): 40 s on one H200.", "single point with HSE06 (255 atoms): 215 s on one H200.", "relaxation with HSE06, 2 runs (256 atoms): 1,469 to 1,536 s each on 60 vCPUs (AMD EPYC).", "single point with LAK, 3 runs (255 to 256 atoms): 1,455 to 2,034 s each on 32 vCPUs (AMD EPYC, AMD EPYC 9755, Intel Xeon)."]}